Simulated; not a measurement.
{"material": "amorphous Fe₄₄Co₃₇Nb₁₂Si₇", "nominal_atomic_percent": {"Co": 37.0, "Fe": 44.0, "Nb": 12.0, "Si": 7.0}, "how_its_cells_were_made": "The learned potential PET-OMat-S 1.0 cooled 4 melts of about 100 atoms (starting temperature 1800 to 2100 K) at 58 to 70 K/ps, with its pressure corrected to DFT's, to 45% of their starting temperature, and then to 300 K in a few ps. VASP, in r²SCAN at one k-point, with collinear spin from a ferromagnetic start, then relaxed each glass's atoms and volume at 0 K. So fast a quench leaves more disorder than a real glass has, and the composition may really crystallise or unmix.", "cell": "Number 1 of 4. One cell's values scatter about the glass's.", "atoms_in_the_cell": {"Co": 36, "Fe": 43, "Nb": 12, "Si": 7}, "structure": {"method": "A learned potential's quench, relaxed in r²SCAN by VASP.", "cubic_cell_side_angstrom": 10.647, "positions_angstrom": {"Co": [[5.75, 2.15, 2.4], [0.01, 5.75, 1.87], [6.66, 7.98, 0.85], [8.79, 5.85, 3.6], [0.26, 1.58, 5.61], [10.12, 6.98, 8.47], [0.67, 10.37, 6.88], [6.35, 1.57, 0.06], [2.44, 10.63, 4.96], [8.64, 7.91, 1.85], [9.15, 5.75, 10.44], [2.34, 4.33, 9.3], [5.69, 10.03, 9.94], [0.88, 6.31, 10.18], [2.08, 6.94, 1.99], [8.64, 1.76, 4.65], [4.15, 0.83, 0.84], [2.68, 10.58, 7.79], [8.08, 4.28, 5.42], [9.13, 1.04, 7.65], [4.51, 5.26, 9.39], [1.03, 3.15, 2.06], [4.59, 9.28, 3.9], [1.46, 4.05, 5.98], [6.17, 3.53, 9.0], [9.99, 5.88, 6.05], [6.61, 0.28, 4.09], [2.24, 4.78, 3.54], [1.02, 6.66, 4.42], [5.08, 7.37, 5.58], [5.12, 2.32, 6.76], [6.95, 8.92, 5.43], [0.0, 4.65, 8.37], [4.26, 8.78, 7.97], [10.37, 1.75, 0.62], [10.23, 10.16, 1.57]], "Fe": [[9.2, 7.94, 4.47], [0.16, 8.11, 6.35], [3.25, 5.7, 5.51], [1.55, 6.1, 7.4], [2.86, 1.83, 6.3], [5.95, 5.3, 4.3], [8.53, 7.86, 6.98], [1.51, 8.39, 8.55], [7.43, 6.52, 5.52], [6.55, 7.86, 3.37], [6.7, 1.14, 8.51], [9.06, 10.1, 5.85], [1.89, 2.21, 4.07], [7.64, 3.63, 3.17], [8.17, 1.52, 1.85], [4.66, 3.32, 0.21], [6.89, 9.44, 7.93], [7.16, 5.8, 1.9], [4.02, 3.56, 4.69], [8.6, 10.0, 3.23], [4.1, 8.67, 1.4], [2.21, 2.22, 0.09], [7.94, 7.72, 9.49], [4.31, 1.11, 3.96], [7.06, 0.73, 6.26], [3.01, 7.09, 10.01], [2.4, 8.77, 3.36], [5.69, 4.83, 6.7], [6.29, 2.7, 4.81], [3.42, 2.7, 2.27], [0.33, 9.79, 4.33], [3.31, 9.8, 9.98], [4.02, 6.71, 3.35], [5.12, 4.47, 2.32], [3.48, 3.99, 7.36], [0.35, 3.97, 10.56], [9.33, 3.84, 1.58], [9.63, 9.41, 8.3], [5.31, 7.73, 9.68], [10.09, 8.25, 10.62], [6.78, 5.55, 10.14], [1.63, 8.71, 0.64], [6.29, 7.07, 7.64]], "Nb": [[8.76, 2.81, 9.54], [8.33, 10.38, 10.41], [4.02, 1.67, 8.98], [10.36, 3.95, 4.08], [6.16, 10.24, 1.81], [0.71, 0.04, 9.73], [2.65, 8.28, 5.91], [4.78, 10.36, 6.28], [2.03, 0.3, 2.06], [2.66, 4.83, 1.01], [1.0, 2.29, 8.23], [8.2, 5.3, 7.9]], "Si": [[3.93, 6.55, 7.63], [7.04, 3.57, 0.84], [7.36, 2.92, 7.1], [0.16, 8.14, 2.59], [9.77, 3.32, 6.69], [4.85, 6.4, 0.97], [10.35, 1.34, 3.09]]}}, "density": {"method": "The volume that VASP's r²SCAN gave after the learned potential's quench.", "known_error": "Against 31 measured amorphous metals it was 3% high on average, and its root-mean-square error in a change was 9%.", "g_per_cm3": 8.03}}